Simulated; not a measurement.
{"formula": "CsUNbO6", "space_group": "P2_1/c", "property": "relaxed structure and formation energy", "method": {"name": "r²SCAN", "program": "dft", "known_error": "On compounds of Pa to Cm in our tests, with or without rVV10, it missed over 50 measured formation enthalpies by 0.07 to 0.08 eV per atom and 147 volumes by 2.2% on average."}, "notes": ["A learned potential took the relaxation's first steps, and DFT finished it. No distortion of lower symmetry was looked for, except any that an order of spins or orbitals brings, so the crystal may be unstable against one.", "The values with spin–orbit coupling rest on a further run, with no atom moved. All the others leave it out. With Pa to Cm we haven't tested the coupling's effect on the formation energy against measurement, and it can differ much between functionals and between programs.", "The hull is built from a list of measured and predicted phases of these elements, in the same method. Most of those were relaxed by a learned potential and then loosely by DFT, which in a few left the potential's cell as it was.", "In our tests the cohesive energies of 22 transition metals missed by 0.4 eV per atom on average, and a compound carries its elements' errors in proportion.", "In our tests the cohesive energies of Th to Cm missed by up to 1 eV per atom.", "A label such as O1 counts that element's sites, in the structure's order.", "The formation energy is relative to bcc Cs, α-U, bcc Nb and O₂ molecules.", "Our list of phases has no other structure of this formula, so none was compared.", "Uranium has no stable isotope, so this crystal is radioactive.", "Where empty 5f levels set the gap, that in r²SCAN can be far narrower than a hybrid functional's, and we haven't tested it against measurement.", "With spin–orbit coupling a gap in r²SCAN is usually too narrow, so it needn't be nearer the real one than the gap without."], "caution": "Some of these results are doubtful; see the notes after them.", "values": {"formation_energy_eV_per_atom": -3.029, "energy_above_hull_meV_per_atom": 0, "cohesive_energy_eV_per_atom": 6.32, "band_gap_eV": 2.67, "gap_is_direct": true, "least_direct_gap_eV": 2.67, "density_g_per_cm3": 5.43, "volume_Å3_per_atom": 19.03, "magnetic_order": "none", "formation_energy_with_spin_orbit_eV_per_atom": -3.042, "band_gap_with_spin_orbit_eV": 2.16, "least_direct_gap_with_spin_orbit_eV": 2.16, "dimensions_of_bonding": 3, "is_polar": false, "nearest_neighbours_Å": {"Nb–O": 1.75, "U–O": 1.8, "Cs–O": 3.09}, "neighbours": {"Cs": "10 O at 3.09 to 3.66 Å [1 more O at 3.84 Å]", "U": "7 O (2 at 1.80 and 5 at 2.32 to 2.46 Å, the nearest two 179° apart) [distorted UO₇ pentagonal bipyramid]", "Nb": "5 O at 1.75 to 2.05 Å [NbO₅ square pyramid]", "O1": "1 Nb at 1.75 Å and 3 Cs (1 at 3.09 and 2 at 3.29 Å)", "O2": "1 U at 1.80 Å and 3 Cs (1 at 3.45, 1 at 3.57 and 1 at 3.66 Å)", "O3": "1 U at 1.80 Å and 2 Cs at 3.13 and 3.23 Å", "O4": "1 Nb at 1.94 Å, 2 U at 2.39 and 2.46 Å and 1 Cs at 3.49 Å", "O5": "2 Nb at 2.01 and 2.05 Å (104° apart), 1 U at 2.33 Å and 1 Cs at 3.49 Å", "O6": "1 Nb at 1.92 Å and 2 U at 2.32 and 2.37 Å"}, "shortest_distances_of_other_pairs_Å": {"Nb–Nb": 3.2, "U–Nb": 3.42, "U–U": 3.88}, "lowest_mixture_of_other_formulas": [{"formula": "Cs4U5O17", "space_group": "Pbcn", "share_of_atoms": 0.361, "formation_energy_eV_per_atom": -3.082}, {"formula": "Cs2U4Nb4O23", "space_group": "Cm", "share_of_atoms": 0.344, "formation_energy_eV_per_atom": -3.069, "structure_is_from": "the Materials Project"}, {"formula": "Cs2Nb4O11", "space_group": "Pnna", "share_of_atoms": 0.295, "formation_energy_eV_per_atom": -2.846, "structure_is_from": "the Materials Project"}], "energy_above_that_mixture_meV_per_atom": -21}, "measured": ["Measured at an unlisted temperature: a = 7.430 Å, b = 8.700 Å, c = 10.668 Å and β = 105.08° (Acta Crystallographica C 43, 404, 1987; COD 1001338). The relaxed volume is 2.9% larger. In the measured cell, the relaxed fractional coordinates put every atom within 0.05 Å of its measured place.", "Measured: volume 18.50 Å³/atom (diffraction)."], "structure": {"cell": {"a": 7.577, "b": 8.729, "c": 10.703, "beta": 104.61}, "sites": [["Cs", "4e", 0.0384, 0.2262, 0.3585], ["U", "4e", 0.4872, 0.0177, 0.1784], ["Nb", "4e", 0.3865, 0.6504, 0.9444], ["O", "4e", 0.1515, 0.6329, 0.9288], ["O", "4e", 0.2469, 0.0604, 0.1262], ["O", "4e", 0.2723, 0.0222, 0.7676], ["O", "4e", 0.425, 0.7126, 0.7795], ["O", "4e", 0.4655, 0.0585, 0.3895], ["O", "4e", 0.4646, 0.6473, 0.5052]], "relaxed_in": "r²SCAN", "before_relaxation": {"source": "a measured one from the Crystallography Open Database", "space_group": "P2_1/c", "cell": {"a": 7.43, "b": 8.7, "c": 10.668, "beta": 105.08}, "sites": [["Cs", "4e", 0.0409, 0.2289, 0.361], ["U", "4e", 0.4872, 0.0181, 0.1786], ["Nb", "4e", 0.3865, 0.6514, 0.9443], ["O", "4e", 0.1525, 0.6341, 0.9291], ["O", "4e", 0.2415, 0.059, 0.1279], ["O", "4e", 0.2722, 0.0231, 0.7677], ["O", "4e", 0.4249, 0.7132, 0.7784], ["O", "4e", 0.4654, 0.0574, 0.3888], ["O", "4e", 0.4686, 0.6464, 0.5063]]}}, "notes_on_the_results": {"notes": ["Through its 7 O, U shares edges with 1 U and 2 Nb, and corners with 2 U and 2 Nb. Through its 5 O, Nb shares edges with 2 U and 1 Nb, and corners with 2 U. That count leaves out Cs.", "The relaxed crystal is itself among the listed phases, one from the Materials Project, and the Materials Project or the COD lists a sample in its space group.", "No moments survive from a start with parallel spins.", "The band gap is direct, at Γ. The conduction bands are as low at the zone-boundary point k = (0.5, 0, 0), to within 0.01 eV. Here k is in the reciprocal axes of the conventional cell.", "Its band edges weren't searched for again with spin–orbit coupling, so its gap with that may be too wide."]}, "run_times": {"relaxation_and_ground_state": ["The learned potential PET-OMat, first guess at the structure, which DFT may not use (36 atoms): 21 s on 4 vCPUs (AMD EPYC).", "r²SCAN single point, 3 runs (36 atoms): from 30 s (12 k-points) to 1.7 min (18 k-points, spin-polarised) on 4 vCPUs (Intel Xeon 6975P-C), summing to 3.8 min.", "r²SCAN relaxation (36 atoms, 18 k-points, 10 steps): 15 s on one H100 GPU.", "r²SCAN single point with band energies (36 atoms, 18 k-points, bands at 62 k-points): 5.7 min on 4 vCPUs (Intel Xeon Platinum 8375C).", "r²SCAN single point with band energies (36 atoms, 18 k-points, bands at 10 k-points): 15 s on 16 vCPUs (AMD EPYC).", "r²SCAN+SOC single point with band energies (36 atoms, 12 k-points, bands at 13 k-points): 3.0 min on 16 vCPUs (AMD EPYC).", "Together these used 91 vCPU-minutes and 15 s of an H100."]}}